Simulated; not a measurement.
{"formula": "BaAg2O2", "space_group": "I4_1/amd", "property": "band gap", "method": {"name": "HSE06, without phonons or spin–orbit coupling, but for the values that name the coupling", "program": "dft", "known_error": "In our tests on 80 compounds of Cu or Ag, HSE06 missed the measured gap by 0.35 eV on average, and was usually too narrow."}, "structure": {"origin_choice": 2, "cell": {"a": 5.856, "c": 10.813}, "sites": [["Ag", "8c", 0, 0, 0], ["Ba", "4b", 0, 0.25, 0.375], ["O", "8e", 0, 0.25, 0.1363]], "relaxed_in": "r²SCAN", "starting_structure": "a calculated one from the Materials Project"}, "values": {"band_gap_eV": 3.06, "gap_type": "direct", "valence_top_at": "Γ", "conduction_bottom_at": "Γ", "least_direct_gap_eV": 3.06, "band_gap_with_spin_orbit_eV": 2.98}, "ground_state": {"method": "r²SCAN", "program": "dft", "energy_above_hull_meV_per_atom": 17, "band_gap_eV": 2.17, "magnetic_order": "none"}, "notes_on_the_results": {"notes": ["The gap with spin–orbit coupling is HSE06's, less the 0.08 eV that the coupling takes from the gap in r²SCAN on this structure."]}, "run_times": {"this_property": ["HSE06 single point with band energies (10 atoms, 75 k-points, bands at 4 k-points): 29 s on 16 vCPUs (AMD EPYC).", "r²SCAN+SOC single point with band energies (10 atoms, 75 k-points, with a search for the band edges over many further k-points): 13 s on 16 vCPUs (AMD EPYC).", "Together these used 11 vCPU-minutes.", "Of these, the runs added for a study of the band edges with spin–orbit coupling (methods run: r²SCAN+SOC) used 3.5 vCPU-minutes.", "A calculation may also rest on runs that weren't added for it."]}}